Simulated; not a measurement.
{"series": "Splitting the dimer of Ga(NMe2)Z2, in the gas", "what_changes": "the ligand Z", "about": "These values are gathered from the members' own records, and the series may have further members that aren't given here. A pair of members is compared in the methods that have both. The methods disagree on it if two put it in opposite orders, each by more than any stated margin, and it's otherwise too close to tell if one is within that margin. Signs are counted likewise. A percentage is null where the mean size is within the margin. Agreement between methods doesn't show that they're right.", "quantities": [{"quantity": "the reaction's enthalpy at 298 K, in kJ/mol", "methods_and_checks": ["Single points, in Gaussian bases, on PBE0-D3(BJ) structures, with shared vibrational and spin–orbit terms. CCSD(T) is in a triple-zeta basis, with MP2's correction to quadruple zeta. A member may never have been made. The check that follows covers only the members that are marked as within it. On 20 measured enthalpies of splitting dimers (halides of Li, Na, K, Al, Ga, In, Sn and Fe, and Al2Me6), ωB97M-V is off by a mean of 5 kJ/mol (3.1%), and passes the marks that were set beforehand."], "members": [{"member": "GaH2(NMe2) (Z = H)", "note": "The dimer is bridged by 2 NMe2.", "ωB97M-V": 187.6, "PBE0-D3(BJ)": 183.2, "r²SCAN-D4": 184.9, "ωB97M(2)": 191.9, "CCSD(T)": 195.6}, {"member": "GaMe2(NMe2) (Z = Me)", "note": "The dimer is bridged by 2 NMe2.", "ωB97M-V": 188.3, "PBE0-D3(BJ)": 180.8, "r²SCAN-D4": 182.8, "ωB97M(2)": 191.3, "CCSD(T)": 196.1}, {"member": "GaCl2(NMe2) (Z = Cl)", "note": "The dimer is bridged by 2 NMe2.", "ωB97M-V": 238.8, "PBE0-D3(BJ)": 232.6, "r²SCAN-D4": 233.5, "ωB97M(2)": 244.1, "CCSD(T)": 247.0}], "agreement": {"margin": 4.0, "all methods": {"on_each_member's_sign": {"agree": 3, "disagree": 0}, "on_each_pair's_order": {"agree": 2, "disagree": 0, "too_close_to_tell": 1}}, "PBE0-D3(BJ) against ωB97M-V": {"on_each_member's_sign": {"agree": 3, "disagree": 0}, "on_each_pair's_order": {"agree": 2, "disagree": 0, "too_close_to_tell": 1}, "mean_difference": -6.03, "mean_absolute_difference_as_percent_of_the_mean_size": 2.9, "mean_absolute_difference_in_changes_between_members_as_percent_of_their_mean_size": 6.1}, "r²SCAN-D4 against ωB97M-V": {"on_each_member's_sign": {"agree": 3, "disagree": 0}, "on_each_pair's_order": {"agree": 2, "disagree": 0, "too_close_to_tell": 1}, "mean_difference": -4.5, "mean_absolute_difference_as_percent_of_the_mean_size": 2.2, "mean_absolute_difference_in_changes_between_members_as_percent_of_their_mean_size": 5.5}, "ωB97M(2) against ωB97M-V": {"on_each_member's_sign": {"agree": 3, "disagree": 0}, "on_each_pair's_order": {"agree": 2, "disagree": 0, "too_close_to_tell": 1}, "mean_difference": 4.2, "mean_absolute_difference_as_percent_of_the_mean_size": 2.0, "mean_absolute_difference_in_changes_between_members_as_percent_of_their_mean_size": 4.5}, "CCSD(T) against ωB97M-V": {"on_each_member's_sign": {"agree": 3, "disagree": 0}, "on_each_pair's_order": {"agree": 2, "disagree": 0, "too_close_to_tell": 1}, "mean_difference": 8.0, "mean_absolute_difference_as_percent_of_the_mean_size": 3.9, "mean_absolute_difference_in_changes_between_members_as_percent_of_their_mean_size": 0.8}}}]}